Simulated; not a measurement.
{"formula": "Rb4YbI6", "space_group": "R-3c", "property": "infrared spectrum", "method": {"name": "r²SCAN+rVV10, from the harmonic vibrations at Γ and the Born charges, with the response to a field in r²SCAN", "program": "dft", "known_error": "In our tests of r²SCAN on 200 measured infrared and Raman lines of 41 crystals, half of the frequencies were within 1.6% and nine in ten within 7%, soft ones worst, but no intensity was compared with a measurement."}, "notes": ["By symmetry, the optical modes are 4A1g + 10Eg, seen in Raman spectra alone; 6A2u + 11Eu, seen in infrared spectra alone; and 5A1u + 6A2g, seen in neither.", "Only a few kinds of bond are examined in naming a mode's motion, so it may also stretch others.", "The lines are at their harmonic, transverse frequencies. Stability away from Γ wasn't calculated. Intensities are areas, averaged over directions and for a mole of the formula as it's written. A relative one has the largest as 100, and is null where symmetry forbids the line. Brackets give the direction of the field that is absorbed. Only the main shares of the kinetic energy are given.", "The remaining notes are on the crystal's structure and ground state.", "r²SCAN binds trivalent Yb too weakly, by about 0.6 eV for each Yb atom beyond its usual error, and divalent YbCl₂ by 0.4, in our tests against measurement.", "r²SCAN puts ytterbium's filled 4f states too high, so the real gap may be much wider than r²SCAN's.", "The ground state's band edges weren't searched for again with spin–orbit coupling, so its gap with that may be too wide. The ground state's two gaps alone don't show whether spin–orbit coupling has inverted the bands.", "With spin–orbit coupling a gap in r²SCAN+rVV10 is usually too narrow, unless the bands are inverted, so it needn't be nearer the real one than the gap without."], "caution": "Some of these results are doubtful; see the notes after them.", "structure": {"cell": {"a": 13.993, "c": 17.349}, "sites": [["Rb", "6a", 0, 0, 0.25], ["Rb", "18e", 0.3817, 0, 0.25], ["Yb", "6b", 0, 0, 0], ["I", "36f", 0.0335, 0.1963, 0.396]], "relaxed_in": "r²SCAN+rVV10", "starting_structure": "a calculated one from the Materials Project"}, "values": {"infrared_active_lines": 17, "strongest_line_cm-1": 95, "its_intensity_km_per_mol": 133, "total_intensity_km_per_mol": 472, "highest_polar_longitudinal_frequency_cm-1": 119, "lines": [{"frequency_cm-1": 18, "symmetry": "Eg", "relative_intensity": null, "raman_active": true, "kinetic_energy": "I 59%, Rb 41%", "motion": "turns YbI₆ groups"}, {"frequency_cm-1": 35, "symmetry": "Eu (⊥ c)", "relative_intensity": 1, "raman_active": false, "kinetic_energy": "I 69%, Yb 26%", "motion": "shifts YbI₆ groups"}, {"frequency_cm-1": 36, "symmetry": "A1u", "relative_intensity": null, "raman_active": false, "kinetic_energy": "I 56%, Yb 32%", "motion": "shifts YbI₆ groups"}, {"frequency_cm-1": 37, "symmetry": "A2u (∥ c)", "relative_intensity": 0, "raman_active": false, "kinetic_energy": "I 81%, Rb 17%", "motion": "bends YbI₆ groups"}, {"frequency_cm-1": 39, "symmetry": "A1g", "relative_intensity": null, "raman_active": true, "kinetic_energy": "I 52%, Rb 48%"}, {"frequency_cm-1": 39, "symmetry": "A2g", "relative_intensity": null, "raman_active": false, "kinetic_energy": "I 93%", "motion": "turns YbI₆ groups"}, {"frequency_cm-1": 40, "symmetry": "Eu (⊥ c)", "relative_intensity": 0, "raman_active": false, "kinetic_energy": "I 52%, Rb 40%"}, {"frequency_cm-1": 44, "symmetry": "A2g", "relative_intensity": null, "raman_active": false, "kinetic_energy": "I 55%, Rb 45%"}, {"frequency_cm-1": 46, "symmetry": "A1u", "relative_intensity": null, "raman_active": false, "kinetic_energy": "I 75%, Rb 24%", "motion": "bends YbI₆ groups"}, {"frequency_cm-1": 46, "symmetry": "Eg", "relative_intensity": null, "raman_active": true, "kinetic_energy": "I 64%, Rb 36%"}, {"frequency_cm-1": 49, "symmetry": "Eu (⊥ c)", "relative_intensity": 0, "raman_active": false, "kinetic_energy": "Rb 55%, I 29%, Yb 15%"}, {"frequency_cm-1": 50, "symmetry": "Eu (⊥ c)", "relative_intensity": 11, "raman_active": false, "kinetic_energy": "I 49%, Rb 44%"}, {"frequency_cm-1": 54, "symmetry": "Eg", "relative_intensity": null, "raman_active": true, "kinetic_energy": "Rb 70%, I 30%"}, {"frequency_cm-1": 55, "symmetry": "Eg", "relative_intensity": null, "raman_active": true, "kinetic_energy": "I 80%, Rb 20%", "motion": "turns YbI₆ groups"}, {"frequency_cm-1": 55, "symmetry": "A1g", "relative_intensity": null, "raman_active": true, "kinetic_energy": "I 53%, Rb 47%"}, {"frequency_cm-1": 55, "symmetry": "A2u (∥ c)", "relative_intensity": 4, "raman_active": false, "kinetic_energy": "I 44%, Yb 29%, Rb 27%", "motion": "bends YbI₆ groups"}, {"frequency_cm-1": 59, "symmetry": "A2g", "relative_intensity": null, "raman_active": false, "kinetic_energy": "Rb 79%, I 21%"}, {"frequency_cm-1": 59, "symmetry": "Eu (⊥ c)", "relative_intensity": 6, "raman_active": false, "kinetic_energy": "I 56%, Rb 33%", "motion": "bends YbI₆ groups"}, {"frequency_cm-1": 63, "symmetry": "A1u", "relative_intensity": null, "raman_active": false, "kinetic_energy": "Rb 58%, I 42%"}, {"frequency_cm-1": 64, "symmetry": "A2u (∥ c)", "relative_intensity": 7, "raman_active": false, "kinetic_energy": "Rb 56%, I 43%"}, {"frequency_cm-1": 65, "symmetry": "Eg", "relative_intensity": null, "raman_active": true, "kinetic_energy": "I 72%, Rb 28%", "motion": "bends YbI₆ groups"}, {"frequency_cm-1": 66, "symmetry": "Eu (⊥ c)", "relative_intensity": 26, "raman_active": false, "kinetic_energy": "I 59%, Rb 33%", "motion": "bends YbI₆ groups"}, {"frequency_cm-1": 67, "symmetry": "Eg", "relative_intensity": null, "raman_active": true, "kinetic_energy": "Rb 65%, I 35%"}, {"frequency_cm-1": 69, "symmetry": "Eu (⊥ c)", "relative_intensity": 29, "raman_active": false, "kinetic_energy": "I 77%, Rb 17%", "motion": "bends YbI₆ groups"}, {"frequency_cm-1": 73, "symmetry": "A2u (∥ c)", "relative_intensity": 11, "raman_active": false, "kinetic_energy": "Rb 89%"}, {"frequency_cm-1": 73, "symmetry": "Eg", "relative_intensity": null, "raman_active": true, "kinetic_energy": "Rb 67%, I 33%"}, {"frequency_cm-1": 74, "symmetry": "Eu (⊥ c)", "relative_intensity": 48, "raman_active": false, "kinetic_energy": "Rb 82%, I 17%"}, {"frequency_cm-1": 75, "symmetry": "A1g", "relative_intensity": null, "raman_active": true, "kinetic_energy": "I 95%", "motion": "bends YbI₆ groups"}, {"frequency_cm-1": 77, "symmetry": "A1u", "relative_intensity": null, "raman_active": false, "kinetic_energy": "I 78%, Yb 16%", "motion": "bends YbI₆ groups"}, {"frequency_cm-1": 82, "symmetry": "Eg", "relative_intensity": null, "raman_active": true, "kinetic_energy": "I 76%, Rb 24%"}, {"frequency_cm-1": 82, "symmetry": "A2g", "relative_intensity": null, "raman_active": false, "kinetic_energy": "Rb 87%"}, {"frequency_cm-1": 84, "symmetry": "Eg", "relative_intensity": null, "raman_active": true, "kinetic_energy": "I 78%, Rb 22%", "motion": "stretches Yb–I antisymmetrically"}, {"frequency_cm-1": 85, "symmetry": "Eu (⊥ c)", "relative_intensity": 39, "raman_active": false, "kinetic_energy": "Rb 57%, I 43%"}, {"frequency_cm-1": 92, "symmetry": "Eg", "relative_intensity": null, "raman_active": true, "kinetic_energy": "I 74%, Rb 26%", "motion": "stretches Yb–I antisymmetrically"}, {"frequency_cm-1": 95, "symmetry": "A2u (∥ c)", "relative_intensity": 100, "raman_active": false, "kinetic_energy": "Rb 41%, I 33%, Yb 26%"}, {"frequency_cm-1": 96, "symmetry": "A2g", "relative_intensity": null, "raman_active": false, "kinetic_energy": "I 97%", "motion": "stretches Yb–I symmetrically"}, {"frequency_cm-1": 98, "symmetry": "A1g", "relative_intensity": null, "raman_active": true, "kinetic_energy": "I 99%", "motion": "stretches Yb–I symmetrically"}, {"frequency_cm-1": 102, "symmetry": "Eu (⊥ c)", "relative_intensity": 41, "raman_active": false, "kinetic_energy": "Yb 54%, I 45%", "motion": "stretches Yb–I antisymmetrically"}, {"frequency_cm-1": 106, "symmetry": "A2g", "relative_intensity": null, "raman_active": false, "kinetic_energy": "Rb 80%, I 20%"}, {"frequency_cm-1": 108, "symmetry": "A1u", "relative_intensity": null, "raman_active": false, "kinetic_energy": "Yb 51%, I 49%", "motion": "stretches Yb–I antisymmetrically"}, {"frequency_cm-1": 108, "symmetry": "Eu (⊥ c)", "relative_intensity": 27, "raman_active": false, "kinetic_energy": "Yb 48%, I 45%", "motion": "stretches Yb–I antisymmetrically"}, {"frequency_cm-1": 111, "symmetry": "A2u (∥ c)", "relative_intensity": 0, "raman_active": false, "kinetic_energy": "Rb 43%, Yb 29%, I 28%"}]}, "ground_state": {"method": "r²SCAN+rVV10", "program": "dft", "energy_above_hull_meV_per_atom": 0, "magnetic_order": "none"}, "notes_on_the_results": {"notes": ["The Born charges, as means over directions and each element's atoms, are 1.20 for Rb, 2.11 for Yb and −1.16 for I. A line's dipole needn't follow from the mean Born charges, since their principal values run from 0.93 to 1.52 for Rb and from −1.48 to −0.98 for I.", "The lowest vibration at Γ, at 18 cm⁻¹, is too near zero to tell whether the crystal would distort.", "Spin–orbit coupling more than halves the gap in r²SCAN+rVV10, so these values, which leave it out, may be far off."]}, "run_times": {"this_property": ["r²SCAN+rVV10 finite-difference Γ-point phonons with their ground state (22 atoms, 32 k-points): 54 min on 16 vCPUs (Intel Xeon).", "r²SCAN DFPT permittivity and Born charges with their ground state (22 atoms, 32 k-points, 32-point k-mesh for the field's response in a reduced basis): 15 min on 16 vCPUs (Intel Xeon).", "Together these used 19 vCPU-hours."]}}